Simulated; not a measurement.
{"formula": "Pu2C2Br", "space_group": "C2/c", "property": "Bader charges", "method": {"name": "r²SCAN, with Bader's analysis of the density", "program": "our DFT code", "known_error": "In our tests on over 100 crystals, our DFT code's and VASP's mean charges of an element differed by 0.01 e in the median, and by about 0.3 e at most, in perchlorates, where our DFT code's match a calculation with all the electrons."}, "notes": ["A Bader charge is not an oxidation state: in a salt it's usually smaller, and in an alloy it also counts how the atoms share the space.", "Our own script averages the atoms' charges, and gives any maximum of the density on a bond between two like atoms of a non-metal or metalloid to those atoms.", "Electrons between the atoms, as in an electride, count as an atom's unless the density has a maximum there.", "The values leave out spin–orbit coupling.", "The remaining notes are on the crystal's structure and ground state.", "A partly filled 5f shell has several states in r²SCAN, and a calculation can end in one that is up to 0.1 eV per atom above the lowest, with another gap and another ranking of the magnetic orders. In our tests, r²SCAN's volumes for metals with moments on plutonium ran from 6% too small to 10% too large.", "The ground state's moments on plutonium are the spins alone, without the orbital moments that spin–orbit coupling brings. The real moments on plutonium, and their order, may be quite different, and in many such metals they vanish.", "DFT can miss strong correlation in the 5f bands of plutonium, so the real states at the Fermi level may be quite different.", "r²SCAN can give a metal moments that are too large, or that the real one lacks, and can choose the wrong order."], "values": {"mean_charges_e": {"Pu": 1.54, "C": -1.15, "Br": -0.78}, "mean_basin_volumes_Å3": {"Pu": 20.8, "C": 12.4, "Br": 29.5}}, "structure": {"cell": {"a": 15.235, "b": 3.985, "c": 6.42, "beta": 100.62}, "sites": [["Pu", "8f", 0.1532, 0.1815, 0.1513], ["C", "8f", 0.2217, 0.3681, 0.5282], ["Br", "4e", 0, 0.7043, 0.25]], "relaxed_in": "r²SCAN", "starting_structure": "a calculated one, made by putting other elements into a structure from the Materials Project or the Crystallography Open Database and relaxing it with the learned potential PET-OMat"}, "ground_state": {"method": "r²SCAN", "program": "our DFT code", "energy_above_hull_meV_per_atom": 0, "magnetic_order": "antiferromagnetic"}, "run_times": {"this_property": ["Our DFT code, r²SCAN single point with Bader charges (10 atoms, 560 k-points, spin-polarised): 3.1 min on 16 vCPUs (Intel Xeon)."]}}